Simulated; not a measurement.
{"formula": "Y2Au3Al", "space_group": "Fmmm", "property": "Bader charges", "method": {"name": "r²SCAN, with Bader's analysis of the density", "program": "our DFT code", "known_error": "In our tests on over 100 crystals, our DFT code's and VASP's mean charges of an element differed by 0.01 e in the median, and by about 0.3 e at most, in perchlorates, where our DFT code's match a calculation with all the electrons."}, "notes": ["Sites are numbered by element in the order of the structure's list, and are given only where an element's atoms differ by 0.05 e or more.", "A Bader charge is not an oxidation state: in a salt it's usually smaller, and in an alloy it also counts how the atoms share the space.", "Our own script averages the atoms' charges, and gives any maximum of the density on a bond between two like atoms of a non-metal or metalloid to those atoms.", "Electrons between the atoms, as in an electride, count as an atom's unless the density has a maximum there.", "The values leave out spin–orbit coupling."], "values": {"mean_charges_e": {"Y": 1.78, "Au": -1.61, "Al": 1.27}, "charges_of_unlike_sites_e": {"Au1": -1.7, "Au2": -1.56}, "mean_basin_volumes_Å3": {"Y": 15.3, "Au": 28.4, "Al": 11.4}}, "structure": {"cell": {"a": 6.947, "b": 9.212, "c": 15.919}, "sites": [["Y", "8f", 0.25, 0.25, 0.25], ["Y", "8g", 0.2431, 0, 0], ["Au", "8i", 0, 0, 0.1732], ["Au", "16m", 0, 0.2365, 0.413], ["Al", "8i", 0, 0, 0.333]], "relaxed_in": "r²SCAN", "starting_structure": "a calculated one from the Alexandria database"}, "ground_state": {"method": "r²SCAN", "program": "our DFT code", "energy_above_hull_meV_per_atom": 56, "magnetic_order": "none"}, "run_times": {"this_property": ["Our DFT code, r²SCAN single point with Bader charges (12 atoms, 384 k-points): 33 s on 16 vCPUs (Intel Xeon)."]}}